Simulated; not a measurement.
{"formula": "Ti4C2As", "space_group": "Cmcm", "property": "optical response and colour of a metal", "method": {"name": "r²SCAN", "program": "dft", "known_error": "In our tests on 21 metals, its reflectance near 633 nm missed the measured one by 4 percentage points in the median, but by 19 to 28 in copper, TiN and AuAl₂, and in an earlier test by 38 in VN."}, "notes": ["The spectrum is that of independent particles, without local fields or spin–orbit coupling. The free electrons' damping isn't calculated, but taken as 0.1 eV. The transitions between bands are smeared by 0.1 eV, and their lifetimes, which would smooth peaks and dips, are left out.", "A reflectance is a flat surface's at normal incidence, and the colour is that of its mirror reflection in daylight. They and ε are means over polarisations. The film is free-standing and has that mean ε, and the sunlight is AM1.5G. The sphere is far smaller than the wavelength, and a value for a range is a mean over photon energy.", "The lowest plasmon is taken as the first energy at which ε₁ rises through zero with an ε₂ under 2, or under 5 if that zero is sharp. The strongest peak of energy loss can lie far higher. Over 8 eV ε₁ often grazes zero, so the plasmon can be many eV wide, and another zero could have counted. Its energy hasn't been tested against measurement."], "values": {"unscreened_plasma_energy_of_free_electrons_eV": 2.7, "least_unscreened_plasma_energy_over_polarisations_eV": 2.15, "polarisation_of_plasmon_and_onset": "along a", "lowest_plasmon_eV": 20.71, "interband_onset_eV": null, "reflectance_percent": {"450 nm": 45, "550 nm": 45, "633 nm": 44, "650 nm": 45}, "permittivity_at_633_nm": {"ε1": 4.9, "ε2": 15}, "interband_ε2": {"0.5 eV": 47, "0.75 eV": 46, "1 eV": 36, "1.25 eV": 26, "1.5 eV": 20, "2 eV": 14, "3 eV": 16, "5 eV": 10}, "colour_CIELAB": {"L*": 73, "a*": 0, "b*": -1, "C*": 1}, "sunlight_absorbed_by_an_opaque_piece_percent": 48, "daylight_through_a_10_nm_film_percent": 28, "width_of_hyperbolic_range_eV": 0.0, "absorption_of_a_small_sphere_in_water_um2_per_um3": {"400 to 700 nm": 13, "700 to 1350 nm": 5.9}, "mean_interband_ε2_from_800_to_2500_nm": 35}, "structure": {"cell": {"a": 3.222, "b": 10.31, "c": 10.82}, "sites": [["Ti", "4a", 0, 0, 0], ["Ti", "4c", 0, 0.4223, 0.25], ["Ti", "8f", 0, 0.2618, 0.6058], ["C", "8f", 0, 0.3652, 0.0617], ["As", "4c", 0, 0.1084, 0.25]], "relaxed_in": "r²SCAN", "starting_structure": "a calculated one from the Alexandria database"}, "ground_state": {"method": "r²SCAN", "program": "dft", "energy_above_hull_meV_per_atom": 31, "magnetic_order": "none"}, "notes_on_the_results": {"notes": ["The free electrons' plasma energy is 2.70 eV (3.4 along a, 2.5 along b and 2.1 along c). The plasmon is given for light polarised along a, where the crystal conducts best. That polarisation's ε₁ first rises through zero at 0.52 eV, but with an ε₂ of 48 that is too damped to count as a plasmon. The lowest zero that is sharp, or has little loss, is the plasmon at 20.71 eV.", "For light polarised along a, the ε₂ of the transitions between bands is already over 1 at 0.3 eV, the lowest energy that is looked at, so no onset is given. A clear window, in which it stays under 1 just above the plasmon, is looked for only where the plasmon lies under 5 eV.", "The absorption of a small sphere of it in water has no strong, clear peak between 0.5 and 5 eV, but rises to 42 μm² per μm³ by 5 eV. The sphere's plasmon needs ε₁ near −3.5 and a small ε₂.", "From 0.87 eV to 1.58 eV, ε₁ is negative for one polarisation and positive for another, and that is the widest of several such stretches. But to count as hyperbolic it has to be larger in size than ε₂ in both, and no such range is 0.05 eV wide. Within that stretch it comes nearest at 1.04 eV, where ε is −5.9 + 34i along a, −1.4 + 40i along b and 5.3 + 29i along c."]}, "run_times": {"this_property": ["r²SCAN single point with independent-particle optics (14 atoms, 324 k-points, 169 bands, k·p interpolation between the k-points): 2.5 min on 4 vCPUs (AMD EPYC)."]}}